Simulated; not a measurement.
{"formula": "LaPtAu4", "space_group": "R3m", "property": "optical response and colour of a metal", "method": {"name": "r²SCAN", "program": "dft", "known_error": "In our tests on 21 metals, its reflectance near 633 nm missed the measured one by 4 percentage points in the median, but by 19 to 28 in copper, TiN and AuAl₂, and in an earlier test by 38 in VN."}, "notes": ["The spectrum is that of independent particles, without local fields or spin–orbit coupling. The free electrons' damping isn't calculated, but taken as 0.1 eV. The transitions between bands are smeared by 0.1 eV, and their lifetimes, which would smooth peaks and dips, are left out.", "A reflectance is a flat surface's at normal incidence, and the colour is that of its mirror reflection in daylight. They and ε are means over polarisations. The film is free-standing and has that mean ε, and the sunlight is AM1.5G. The sphere is far smaller than the wavelength, and a value for a range is a mean over photon energy. The dip is the lowest clear local minimum from 390 to 750 nm, and its place is only rough.", "r²SCAN puts the filled d bands of Au too high, so any transitions from them begin too low, in a true metal by some tenths of an eV. r²SCAN misplaces the f levels of La, so the transitions from or to them are unreliable.", "The lowest plasmon is taken as the first energy at which ε₁ rises through zero with an ε₂ under 2, or under 5 if that zero is sharp. The strongest peak of energy loss can lie far higher. Over 8 eV ε₁ often grazes zero, so the plasmon can be many eV wide, and another zero could have counted. Its energy hasn't been tested against measurement."], "values": {"unscreened_plasma_energy_of_free_electrons_eV": 3.97, "least_unscreened_plasma_energy_over_polarisations_eV": 3.34, "polarisation_of_plasmon_and_onset": "across c", "lowest_plasmon_eV": 9.84, "interband_onset_eV": null, "reflectance_percent": {"450 nm": 53, "550 nm": 50, "633 nm": 56, "650 nm": 57}, "permittivity_at_633_nm": {"ε1": -3.1, "ε2": 19}, "dip_in_reflectance": {"wavelength_nm": 560, "reflectance_percent": 50}, "interband_ε2": {"0.5 eV": 29, "0.75 eV": 21, "1 eV": 22, "1.25 eV": 28, "1.5 eV": 36, "2 eV": 18, "3 eV": 13, "5 eV": 8.5}, "plasmonic_quality_−ε1/ε2_at_633_nm": 0.16, "colour_CIELAB": {"L*": 77, "a*": 3, "b*": -1, "C*": 4}, "sunlight_absorbed_by_an_opaque_piece_percent": 44, "daylight_through_a_10_nm_film_percent": 26, "width_of_hyperbolic_range_eV": 0.0, "absorption_of_a_small_sphere_in_water_um2_per_um3": {"400 to 700 nm": 16, "700 to 1350 nm": 4.2}, "mean_interband_ε2_from_800_to_2500_nm": 26}, "structure": {"cell": {"a": 5.529, "c": 13.534}, "sites": [["La", "3a", 0, 0, 0], ["Pt", "3a", 0, 0, 0.3725], ["Au", "3a", 0, 0, 0.7478], ["Au", "9b", 0.1676, 0.8324, 0.2051]], "relaxed_in": "r²SCAN", "starting_structure": "a calculated one, made by putting other elements into a structure from the Materials Project or the Crystallography Open Database and relaxing it with the learned potential PET-OMat"}, "ground_state": {"method": "r²SCAN", "program": "dft", "energy_above_hull_meV_per_atom": 11, "magnetic_order": "none"}, "notes_on_the_results": {"notes": ["The free electrons' plasma energy is 3.97 eV (4.2 across c and 3.3 along c). The plasmon is given for light polarised across c, where the crystal conducts best. That polarisation's ε₁ first rises through zero at 0.92 eV, but with an ε₂ of 23 that is too damped to count as a plasmon. The lowest zero that is sharp, or has little loss, is the plasmon at 9.84 eV.", "Up to 8 eV, the mean ε₂ of the transitions between bands has a local peak of 37 at 1.5 eV. For light polarised across c, the ε₂ of the transitions between bands is already over 1 at 0.3 eV, the lowest energy that is looked at, so no onset is given. A clear window, in which it stays under 1 just above the plasmon, is looked for only where the plasmon lies under 5 eV.", "At 633 nm, depending on the polarisation, it reflects 58% across c and 53% along c, a contrast of 5 points.", "The absorption of a small sphere of it in water has no strong, clear peak between 0.5 and 5 eV, but rises to 55 μm² per μm³ by 5 eV. The sphere's plasmon needs ε₁ near −3.5 and a small ε₂.", "From 3.65 eV to 4.97 eV, ε₁ is negative for one polarisation and positive for another, and that is the widest of several such stretches. But to count as hyperbolic it has to be larger in size than ε₂ in both, and no such range is 0.05 eV wide. Within that stretch it comes nearest at 4.32 eV, where ε is 1.1 + 8.3i across c and −0.99 + 7.7i along c."]}, "run_times": {"this_property": ["r²SCAN single point with independent-particle optics (6 atoms, 8×8×8 k-mesh, 52 empty bands): 31 min on 4 vCPUs (AMD EPYC)."]}}